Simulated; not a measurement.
{"formula": "VCoRu2", "space_group": "P4/mmm", "property": "electric field gradients and quadrupole couplings", "method": {"name": "r²SCAN", "program": "dft", "known_error": "In our tests on 74 crystals, none a known magnet or with a U, 83 quadrupole couplings lay typically 10% from the measured ones, but small ones can be far off, and in four salts with nearly degenerate d orbitals Fe's Mössbauer splittings were mostly 1.6 to 3 times too large."}, "notes": ["The gradients are for atoms at rest. Vzz is the tensor's principal value of largest size. A coupling is the size of eQVzz/h, for the isotope's tabulated quadrupole moment Q (Stone, IAEA, INDC(NDS)-0833, 2021).", "The remaining notes are on the crystal's structure and ground state.", "r²SCAN puts the magnetic metals Cr, Fe and Co too low in energy beside many of their compounds, so one that has been made can seem unstable, most of all where that element is among its competing phases.", "r²SCAN can give a metal moments that are too large, or that the real one lacks, and can choose the wrong order."], "caution": "Some of these results are doubtful; see the notes after them.", "values": {"sites": {"V": {"Vzz_1e21_V_per_m2": -0.68, "asymmetry": 0.12, "Vzz_axis": "along c", "isotope": "51V", "quadrupole_coupling_size_MHz": 0.85, "highest_NQR_line_MHz": 0.182}, "Co": {"Vzz_1e21_V_per_m2": 2.83, "asymmetry": 0.09, "isotope": "59Co", "quadrupole_coupling_size_MHz": 28.8, "highest_NQR_line_MHz": 6.16}, "Ru": {"Vzz_1e21_V_per_m2": 2.23, "asymmetry": 0.36, "isotope": "101Ru", "quadrupole_coupling_size_MHz": 24.8, "highest_NQR_line_MHz": 7.26}}}, "structure": {"cell": {"a": 3.746, "c": 3.604}, "sites": [["V", "1a", 0, 0, 0], ["Co", "1c", 0.5, 0.5, 0], ["Ru", "2e", 0, 0.5, 0.5]], "relaxed_in": "r²SCAN", "starting_structure": "a calculated one from the Alexandria database"}, "ground_state": {"method": "r²SCAN", "program": "dft", "energy_above_hull_meV_per_atom": 117, "magnetic_order": "antiferromagnetic"}, "notes_on_the_results": {"notes": ["At V, a coarser mesh of k-points changes the gradient by 10%.", "By Löwdin's projections, V's d orbitals hold 3.87 electrons, and dxy + dx²−y² − (dxz + dyz)/2 − dz² is −0.03, with z along the axis of Vzz. These counts move charge from anions to cations, so they compare only between sites with like neighbours, and to about 0.03 electron. A positive imbalance makes Vzz more positive, but uneven p orbitals, which aren't counted, often outweigh it.", "At Co and Ru, a coarser mesh of k-points may change the gradient by up to a quarter, or by 0.04 × 10²¹ V/m² where it is small.", "The gradients are those of the magnetic state, whose order, uneven filling of the orbitals or slight distortion can give a site a gradient or an asymmetry that the structure's symmetry forbids. Where it makes a site's atoms differ, the largest is given. Vzz runs from −2.07 to +2.23 at Ru. An NQR line leaves out the hyperfine field of that order, which would split it.", "The remaining notes are on the crystal's structure and ground state.", "Another structure of this formula, one built by analogy in space group Fm-3m, lies 20 meV per atom below the crystal.", "In its magnetic order, a distortion strains the crystal by up to 0.6%, which is averaged out in the structure that is given."]}, "run_times": {"this_property": ["r²SCAN single point with electric field gradients, 2 runs (8 atoms, spin-polarised): 76 s (3,840 k-points) and 1.8 min (1,728 k-points) on 16 vCPUs (Intel Xeon).", "r²SCAN single point (8 atoms, 2,156 k-points, spin-polarised): 1.7 min on 16 vCPUs (Intel Xeon).", "Together these used 77 vCPU-minutes."]}}